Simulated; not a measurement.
{"formula": "Cu6InGa", "space_group": "Pmm2", "property": "relaxed structure and formation energy", "method": {"name": "r²SCAN", "program": "dft", "known_error": "On alloys and other crystals with few anions or none in our tests, it missed measured formation enthalpies by 0.05 eV per atom and volumes by 1.5% on average. Its competing phases and elements may have used any of our builds. Put on one zero, their energies agreed within 0.13 meV per atom in nine of ten, but about one magnetic run in fifty ended in another state."}, "notes": ["A learned potential took the relaxation's first steps, and DFT finished it. No distortion of lower symmetry was looked for, except any that an order of spins or orbitals brings, so the crystal may be unstable against one.", "The hull is built from a list of measured and predicted phases of these elements, in the same method. Most of those were relaxed by a learned potential and then loosely by DFT, which in a few left the potential's cell as it was.", "In our tests the cohesive energies of 22 transition metals missed by 0.4 eV per atom on average, and a compound carries its elements' errors in proportion.", "The states at the Fermi level are averaged over about 0.1 eV.", "A label such as Cu1 counts that element's sites, in the structure's order.", "The formation energy is relative to fcc Cu, tetragonal In and α-Ga.", "Our list of phases has no other structure of this formula, so none was compared."], "structure": {"cell": {"a": 4.249, "b": 5.402, "c": 4.529}, "sites": [["Cu", "1a", 0, 0, 0], ["Cu", "1d", 0.5, 0.5, 0.3733], ["Cu", "2g", 0, 0.2356, 0.5013], ["Cu", "2h", 0.5, 0.2345, 0.8353], ["In", "1b", 0, 0.5, -0.0011], ["Ga", "1c", 0.5, 0, 0.3365]], "relaxed_in": "r²SCAN", "before_relaxation": {"source": "a calculated one from the Alexandria database", "space_group": "Pmm2", "cell": {"a": 4.287, "b": 5.308, "c": 4.761}, "sites": [["Cu", "1a", 0, 0, 0], ["Cu", "1d", 0.5, 0.5, 0.3581], ["Cu", "2g", 0, 0.2397, 0.503], ["Cu", "2h", 0.5, 0.2383, 0.8155], ["In", "1b", 0, 0.5, 0.0026], ["Ga", "1c", 0.5, 0, 0.3174]]}}, "values": {"formation_energy_eV_per_atom": -0.043, "energy_above_hull_meV_per_atom": 28, "cohesive_energy_eV_per_atom": 3.62, "band_gap_eV": 0.0, "states_at_fermi_level_per_eV_per_atom": 0.31, "unenhanced_sommerfeld_coefficient_mJ_per_K2_per_mol_of_atoms": 0.72, "density_g_per_cm3": 9.04, "volume_Å3_per_atom": 13.0, "magnetic_order": "none", "dimensions_of_bonding": 3, "is_polar": true, "nearest_neighbours_Å": {"Cu–Cu": 2.53, "Cu–Ga": 2.59, "Cu–In": 2.67}, "neighbours": {"Cu1": "8 Cu (4 at 2.58, 2 at 2.59 and 2 at 2.60 Å), 2 Ga at 2.61 Å and 2 In at 2.70 Å [anticuboctahedron]", "Cu2": "8 Cu (2 at 2.54, 4 at 2.63 and 2 at 2.83 Å), 2 Ga at 2.71 Å and 2 In at 2.72 Å [anticuboctahedron]", "Cu3": "8 Cu at 2.55 to 2.86 Å, 2 Ga at 2.59 Å and 2 In at 2.67 and 2.69 Å [anticuboctahedron]", "Cu4": "8 Cu at 2.53 to 2.87 Å, 2 Ga at 2.59 and 2.60 Å and 2 In at 2.67 Å [anticuboctahedron]", "In": "12 Cu at 2.67 to 2.72 Å [anticuboctahedron]", "Ga": "12 Cu at 2.59 to 2.71 Å [anticuboctahedron]"}, "shortest_distances_of_other_pairs_Å": {"In–Ga": 3.76}, "lowest_mixture_of_other_formulas": [{"formula": "Cu5Ga", "space_group": "P-62m", "share_of_atoms": 0.75, "formation_energy_eV_per_atom": -0.075, "structure_is_by_analogy": true}, {"formula": "CuIn", "space_group": "P6/mmm", "share_of_atoms": 0.25, "formation_energy_eV_per_atom": -0.061, "structure_is_from": "Alexandria"}], "energy_above_that_mixture_meV_per_atom": 28}, "notes_on_the_results": {"notes": ["The relaxed crystal is itself among the listed phases, one from Alexandria.", "No lower state came from starting with parallel spins."]}, "run_times": {"relaxation_and_ground_state": ["The learned potential PET-MAD, first guess at the structure, which DFT may not use (8 atoms): 9 s on 4 vCPUs (Intel Xeon).", "r²SCAN single point, 5 runs (8 atoms): from 14 s (300 k-points, light settings) to 37 s (864 k-points) on 4 vCPUs (AMD EPYC), summing to 1.9 min.", "r²SCAN relaxation, 2 runs (8 atoms): 15 s (360 k-points, 6 steps) and 21 s (864 k-points, 7 steps) on 16 vCPUs (AMD EPYC).", "r²SCAN single point with band energies (8 atoms, 420 k-points, bands at 360 k-points): 18 s on 16 vCPUs (AMD EPYC).", "Together these used 23 vCPU-minutes."]}}